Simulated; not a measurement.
{"step": "SiH2Cl* → SiH2* + Cl*", "face": "Ni(111)", "about": "Part of a network of reactions for the thermal atomic layer deposition of Ni on itself. The slab was cut from the crystal at rev-vdW-DF2's lattice (a = 3.497 Å), and is 6.1 Å thick, with its lowest 50% of atoms held. It's a magnet in rev-vdW-DF2, with up to 0.7 μB on an atom, and the learned potentials that proposed its structures take no spin. In rev-vdW-DF2's tests of this slab with Cl, CO and an adatom, a finer k-mesh than the energies' moved an energy of adsorption by up to 0.01 eV (0.8%), a wider cell (where the site was the same) by 0.007 eV (0.4%), and more held layers by 0.01 eV (0.6%), where the percentages are of those energies' mean size. r²SCAN+rVV10 makes the clean slab a stronger magnet than rev-vdW-DF2 does (0.81 μB an atom against 0.65), and can stand apart on it: counted from CH₄ and H₂, it puts a C atom 0.48 eV higher, against at most 0.13 on the pure metals without spin.", "method": "Plane-wave PAW DFT in our DFT code. rev-vdW-DF2 made the structures and vibrations, from starts that learned potentials proposed, and r²SCAN+rVV10, optB88-vdW and RPBE are single points on those structures. optB88-vdW is close kin to rev-vdW-DF2, so their agreement shows little, and RPBE has no dispersion, so it binds large fragments too weakly. A star marks what is adsorbed. Each fragment is alone in its cell on a clean face, where a film that grows is crowded and rough. Energies are electronic, with no zero-point energy unless they say so. The slab is Ni64, with its lowest 32 atoms held, in a cell of 0.85 nm² by 22.5 Å, with a dipole correction. Its k-mesh is 2×2 shifted for structures and 3×3 shifted for energies, which are extrapolated from a Gaussian smearing of 0.2 eV. Each energy had a search for lower electronic states. rev-vdW-DF2's also tested for a magnet, and the other methods have spin only where it found one. Wavenumbers are with the slab held still, so by the reduced mass the stretch of a bond to one of its atoms is too low, by up to about half where that atom is much the lighter. Reactants and products are each at their lowest found, and apart, from runs that aren't among those timed here. Atoms count as bonded within 1.22 times the sum of their covalent radii plus 0.1 Å, and hollows of different stacking aren't told apart.", "search": "The learned potential PET-MAD began 18 scans and 40 guesses with the bonds half made, and refined the lowest, which it also tried at 24 other places. Another learned potential climbed from 32 copies of the lowest tops. DFT tried 3 of the lowest paths, and a lower one may exist. Moves between sites and conformers are taken to be faster than the step. One calculator jumped between all these structures, which is the likely cause of any warning on its trajectory's energy.", "known_errors": ["Against 15 barriers of small molecules on Ru, Rh, Ir and NiAl, derived from measurements (three are those of functionals that match molecular beams, one of them RPBE), the mean absolute error was 0.41 eV (46% of the mean size) in rev-vdW-DF2, 0.50 (55%) in r²SCAN+rVV10, 0.35 (39%) in optB88-vdW and 0.16 (18%) in RPBE. On average rev-vdW-DF2 put the 7 from the gas 0.56 eV (77%) too low, the 5 splittings on the surface 0.29 eV (31%) too low and the 3 recombinations 0.28 eV (22%) too high. In rev-vdW-DF2, 29 differences between them of over 0.2 eV (0.87 on average) were 58% off, and 86% had the right sign. So rev-vdW-DF2 missed our pass mark (0.2 eV and 25%, with differences under 50% off and 85% right in sign). RPBE met it. Trends between faces are barely tested. No measured case had a halogen, a precursor or a large ligand, or was on Mo or a silicide.", "A random 162 steps were searched again on PET-MAD alone, about three times as hard and from another seed. In rev-vdW-DF2 its top was over 0.1 eV lower (about 14% of a typical barrier) in 24, and that much higher in 11. Only 10 of the lower ones were converged saddles that lead to the products, and those were at most 0.5 eV lower.", "As a test of the program alone, VASP made r²SCAN+rVV10 single points on the same structures for 1099 steps of smaller fragments without spin. Its barriers differed from our DFT code's by a mean 0.004 eV (0.6% of their mean size), and by at most 0.03."], "outcome": "The top is a saddle that was converged on DFT's forces, with a negative curvature along its mode. DFT relaxations from its two sides gave the structures before and after it. Those could stop at 0.05 eV/Å, so either may be a shelf and no true minimum.", "top_above_the_reactants_eV": {"rev-vdW-DF2": 0.26, "r²SCAN+rVV10": 0.24, "optB88-vdW": 0.22, "RPBE": 0.45, "range": "0.23 eV, 79% of their mean size (0.04 eV without RPBE)"}, "reaction_energy_eV": {"rev-vdW-DF2": -0.29, "r²SCAN+rVV10": -0.41, "optB88-vdW": -0.31, "RPBE": -0.02, "range": "0.39 eV, 151% of their mean size (0.12 eV without RPBE)", "signs": "too near zero to tell"}, "rates": {"about": "By transition-state theory, at kT/h over the highest in free energy of the top and the two sides, with no tunnelling, diffusion or count of equivalent paths. Where two fragments meet, a constant is per site, and is to be multiplied by both coverages. The adsorbate's atoms vibrate harmonically on a rigid slab, with imaginary modes and those under 50 cm⁻¹ raised to that, which understates the entropy of what is loosely bound.", "°C": [200, 300, 400], "forward": {"rev-vdW-DF2_zero_point_change_to_the_top_eV": 0.03, "rev-vdW-DF2_prefactor_over_the_top_at_300_°C_per_s": "1.8e+12", "log10_rate_constant_per_s": {"rev-vdW-DF2": [9.1, 9.7, 10.0], "r²SCAN+rVV10": [9.4, 9.9, 10.2], "optB88-vdW": [9.5, 10.0, 10.3], "RPBE": [7.1, 8.0, 8.6], "range": [2.4, 2.0, 1.7], "range_without_RPBE": [0.4, 0.3, 0.3]}}, "backward": {"rev-vdW-DF2_zero_point_change_to_the_top_eV": 0.01, "rev-vdW-DF2_prefactor_over_the_top_at_300_°C_per_s": "7.0e+12", "log10_rate_constant_per_s": {"rev-vdW-DF2": [6.8, 7.9, 8.6], "r²SCAN+rVV10": [5.9, 7.1, 8.0], "optB88-vdW": [7.1, 8.1, 8.8], "RPBE": [7.8, 8.6, 9.3], "range": [1.9, 1.5, 1.3], "range_without_RPBE": [1.2, 1.0, 0.8]}}}, "in_rev-vdW-DF2": {"apart": {"SiH2Cl*": "Si to 3 Ni; H to 1 Ni (×2)", "Cl*": "Cl to 3 Ni", "SiH2*": "Si to 3 Ni; H to 1 Ni"}, "along_the_path": {"before": {"eV_against_the_top_on_the_structures_mesh": -0.11, "parting_Si1–Cl4_Å": 2.19, "bonded": "Si to 4 Ni; H to 1 Ni; Cl to 1 Ni"}, "top": {"eV_against_the_top_on_the_structures_mesh": 0.0, "parting_Si1–Cl4_Å": 2.42, "bonded": "Si to 3 Ni; H to 1 Ni; Cl to 1 Ni"}, "after": {"eV_against_the_top_on_the_structures_mesh": -0.47, "parting_Si1–Cl4_Å": 3.98, "bonded": "Si to 3 Ni; H to 1 Ni; Cl to 3 Ni"}}, "at_the_top": {"bonds_to_the_slab_Å": {"Si1–Ni(s)": [2.19, 2.21, 2.32], "H2–Ni(s)": [1.58], "Cl4–Ni(s)": [2.32]}, "own_bonds_Å": {"Si1–H2": 1.72, "Si1–H3": 1.49, "Si1–Cl4": 2.42}, "bader_charge_e": 0.04, "bader_charges_e": {"Si1": 1.62, "H2": -0.42, "H3": -0.6, "Cl4": -0.55}, "work_function_eV": {"clean": 5.33, "with_it": 5.03}, "d_band_centre_of_the_bonded_atoms_when_clean_eV": -1.46, "moment_of_the_cell_μB": {"clean": 41.45, "with_it": 40.41}, "largest_move_of_a_slab_atom_Å": 0.11, "wavenumbers_cm-1": "89i 48 144 197 239 339 442 501 649 954 1576 2152", "structure_Å": "Si1 0.00 0.00 1.73; H2 -1.33 1.08 1.64; H3 -0.08 -0.39 3.16; Cl4 1.58 1.76 2.21; Ni(s) 0.16 -1.36 0.01; Ni(s) -1.17 0.88 0.08; Ni(s) 1.43 0.83 0.10"}}, "run_times": ["a search for a fragment's poses with the learned potential PET-MAD (68 atoms): 280 s on 16 vCPUs (Intel Xeon).", "a search for a step's saddles with the learned potential PET-MAD (68 atoms): 616 s on 16 vCPUs (AMD EPYC).", "rev-vdW-DF2 search for a saddle and its ends in our DFT code, with the learned potential PET-MAD choosing the steps, 2 runs (68 atoms): 1,044 to 1,349 s each on 16 vCPUs (AMD EPYC, Intel Xeon).", "rev-vdW-DF2 relaxation of a slab in our DFT code (64 atoms): 78 s on 16 vCPUs (AMD EPYC).", "rev-vdW-DF2 single point on a slab in our DFT code, with a search for lower electronic states, 3 runs (64 to 68 atoms): 145 to 220 s each on 16 vCPUs (AMD EPYC, Intel Xeon).", "r²SCAN+rVV10 single point on a slab in our DFT code, with a search for lower electronic states, 2 runs (64 to 68 atoms): 550 to 998 s each on 16 vCPUs (Intel Xeon).", "optB88-vdW single point on a slab in our DFT code, with a search for lower electronic states, 2 runs (64 to 68 atoms): 158 to 226 s each on 16 vCPUs (AMD EPYC).", "RPBE single point on a slab in our DFT code, with a search for lower electronic states, 2 runs (64 to 68 atoms): 129 to 316 s each on 16 vCPUs (AMD EPYC, Intel Xeon).", "searches for saddles and their ends with a learned potential, and not DFT (68 atoms): 22 s on one shared H100.", "rev-vdW-DF2 force constants of an adsorbate by finite differences in our DFT code (68 atoms): 536 s on 16 vCPUs (AMD EPYC)."]}